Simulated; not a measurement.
{"formula": "Cs2Mn3I8", "space_group": "C2/m", "property": "relaxed structure and formation energy", "method": {"name": "r²SCAN+U+rVV10 (U = 1.7 eV on Mn)", "program": "our DFT code", "known_error": "On oxides and halides with a U in our tests, it missed measured formation enthalpies by 0.03 eV per atom and volumes by 2% on average. Its competing phases and elements may have used any of our builds. Put on one zero, their energies agreed within 0.13 meV per atom in nine of ten, but about one magnetic run in fifty ended in another state."}, "notes": ["A learned potential took the relaxation's first steps, and DFT finished it. No distortion of lower symmetry was looked for, except any that an order of spins or orbitals brings, so the crystal may be unstable against one.", "The values with spin–orbit coupling rest on a further run, with no atom moved and the spins started along c. All the others leave it out. In our tests on six compounds, our DFT code and VASP differed by 0.01 eV per atom on average in the coupling's effect on the formation energy.", "The hull is built from a list of measured and predicted phases of these elements, in the same method. Most of those were relaxed by a learned potential and then loosely by DFT, which in a few left the potential's cell as it was.", "The energies of the metals with a U, and of O₂, F₂ and Cl₂, each have a shift that is fitted to measured formation enthalpies.", "A label such as Mn1 counts that element's sites, in the structure's order.", "The formation energy is relative to bcc Cs, Mn's fitted energy and solid I₂.", "Our list of phases has no other structure of this formula, so none was compared.", "Its gap is called direct or indirect in the zone of the magnetic cell, which is twice as large as the crystal's primitive cell and folds its bands.", "In our tests on five chlorides and bromides, the gap in r²SCAN with a U was up to 1.5 eV too narrow.", "With spin–orbit coupling a gap in r²SCAN+U+rVV10 is usually too narrow, so it needn't be nearer the real one than the gap without.", "r²SCAN+U+rVV10 can choose the wrong magnetic order, or give one to a crystal that really has none."], "caution": "Some of these results are doubtful; see the notes after them.", "values": {"formation_energy_eV_per_atom": -1.093, "energy_above_hull_meV_per_atom": 70, "band_gap_eV": 3.19, "gap_is_direct": false, "least_direct_gap_eV": 3.26, "density_g_per_cm3": 4.28, "volume_Å3_per_atom": 43.14, "magnetic_order": "antiferromagnetic", "kind_of_order_is_decided_in_this_method": true, "net_moment_μB_per_formula_unit": 0.0, "formation_energy_with_spin_orbit_eV_per_atom": -1.077, "band_gap_with_spin_orbit_eV": 3.09, "dimensions_of_bonding": 3, "is_polar": false, "nearest_neighbours_Å": {"Mn–I": 2.88, "Cs–I": 3.73}, "neighbours": {"Cs": "6 I (1 at 3.73, 3 at 3.75 and 2 at 3.82 Å) [distorted CsI₆ trigonal prism]", "Mn1": "6 I (4 at 2.89 and 2 at 2.95 Å) [MnI₆ octahedron, angles 86 to 94°]", "Mn2": "6 I (2 at 2.88, 2 at 2.90 and 2 at 3.04 Å) [MnI₆ octahedron, angles 84 to 95°]", "I1": "3 Mn (1 at 2.95 and 2 at 3.04 Å) and 1 Cs at 3.75 Å", "I2": "2 Mn at 2.88 Å (91° apart) and 1 Cs at 3.73 Å", "I3": "2 Mn at 2.89 and 2.90 Å (97° apart) and 2 Cs at 3.75 and 3.82 Å"}, "lowest_mixture_of_other_formulas": [{"formula": "CsMnI3", "space_group": "P6_3/mmc", "share_of_atoms": 0.769, "formation_energy_eV_per_atom": -1.257, "structure_is_from": "the Materials Project"}, {"formula": "MnI2", "space_group": "P-3m1", "share_of_atoms": 0.231, "formation_energy_eV_per_atom": -0.848, "structure_is_from": "the Materials Project"}], "energy_above_that_mixture_meV_per_atom": 70}, "structure": {"cell": {"a": 18.382, "b": 8.534, "c": 7.446, "beta": 106.23}, "sites": [["Cs", "4i", 0.2557, 0, 0.8296], ["Mn", "2a", 0, 0, 0], ["Mn", "4h", 0, 0.2598, 0.5], ["I", "4i", 0.093, 0, 0.3928], ["I", "4i", 0.3998, 0, 0.5625], ["I", "8j", 0.0889, 0.2415, 0.8884]], "relaxed_in": "r²SCAN+U+rVV10 (U = 1.7 eV on Mn)", "before_relaxation": {"source": "a guess, made by putting other elements into a known structure and scaling its cell", "space_group": "C2/m", "cell": {"a": 18.603, "b": 8.785, "c": 7.538, "beta": 107.23}, "sites": [["Cs", "4i", 0.2658, 0, 0.8253], ["Mn", "2a", 0, 0, 0], ["Mn", "4h", 0, 0.26, 0.5], ["I", "4i", 0.0893, 0, 0.3925], ["I", "4i", 0.4023, 0, 0.5357], ["I", "8j", 0.0853, 0.226, 0.8786]]}}, "notes_on_the_results": {"notes": ["Through its 6 I, each Mn shares edges with 4 Mn. That count leaves out Cs.", "Occupations of the d shells' natural orbitals, out of 1 for each spin, with U = 1.7 eV on Mn: Mn1, majority 1.00 × 5 and minority 0.12, 0.10, 0.03, 0.02 × 2; Mn2, majority 1.00 × 5 and minority 0.11, 0.10, 0.02 × 3.", "Its band edges weren't searched for again with spin–orbit coupling, so its gap with that may be too wide."]}, "run_times": {"relaxation_and_ground_state": ["The learned potential PET-OMat, first guess at the structure, which DFT may not use (13 atoms): 7 s on 4 vCPUs (Intel Xeon).", "Our DFT code, r²SCAN+U+rVV10 single point, 16 runs (spin-polarised): from 6 s (13 atoms, 24 k-points, light settings) to 30 s (26 atoms, 18 k-points, light settings) on 16 vCPUs, summing to 2.8 min.", "Our DFT code, r²SCAN+U+rVV10 relaxation, 5 runs (spin-polarised): from 17 s (13 atoms, 100 k-points, 2 steps) to 99 s (26 atoms, 50 k-points, 3 steps) on 16 vCPUs, summing to 3.5 min.", "Our DFT code, r²SCAN+U+rVV10 single point with band energies, 4 runs (26 atoms, spin-polarised): from 19 s (8 k-points, bands at 12 k-points) to 2.8 min (50 k-points, bands at 41 k-points) on 16 vCPUs, summing to 4.5 min.", "Our DFT code, r²SCAN+U+rVV10+SOC single point with band energies (26 atoms, 8 k-points, bands at 12 k-points): 2.2 min on 16 vCPUs (Intel Xeon).", "Together these used 3.5 vCPU-hours."]}}